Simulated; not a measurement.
{"formula": "Ta2O5", "space_group": "C2/c", "property": "a dopant's or impurity's charge states, levels and formation energy", "of": {"defect": "V on Ta's site"}, "series": ["Guests on Ta's site in Ta2O5 (C2/c)", "V on Ta's site in different crystals"], "results": {"r²SCAN": {"method": {"name": "r²SCAN supercell at one k-point, searched from several starting structures in PBEsol, corrected for its size, and set against HSE06's band edges, with the energies of the states that are stable or nearly so from a larger supercell of 168 atoms", "program": "VASP 6.6.1 for the supercells and the alignment of the band edges, and our DFT code for the host's permittivities, gap in HSE06 and competing phases, with our own scripts for the search, the relaxations and the size correction", "known_error": "As it's run here, against 45 measured levels of 3d metals on a site (19 in Si or Ge), this method was 0.21 eV off on average, or 17% of the gap (101% at worst), and mostly too high, where guessing mid-gap is 24% off. Any that it didn't find in the gap (8) count as at its edge. That missed our pass mark, since it often mistook the change from one guest to another. As it's run here, 30 levels of 3d metals were 0.19 eV from measured ones on average, or 22% of their mean depth, and mostly too high. Any that it didn't find in the gap (1) count as at its edge. The tests of the method as it's run here weren't blind: the calculation, and our rules for which values count, were refined after results on those cases had been seen, though nothing was fitted to them. With earlier builds and no larger supercell, a blind test passed our mark on 28 levels of Ti to Cu, nearly all in tetrahedral semiconductors, whose depths were 0.18 eV from measured ones on average (21% of the mean depth), though both in gaps of over 3.5 eV were 0.8 eV too high. Formation energies were checked only for 8 interstitial 3d metals in Si, and were 0.43 eV (16%) from measured ones on average, and mostly too low.", "formation_energies": "They are VASP's, all lowered by 0.07 eV, which is our DFT code's difference from it on single points at a charge of 0, each with its own elements. That is because VASP's PAW files here are lighter."}, "values": {"host_band_gap_in_HSE06_eV": 4.74, "stable_charges": [2, 0, -1, -2, -3], "transition_levels": [{"charges": "+2/0", "above_valence_band_eV": 0.94, "below_conduction_band_eV": 3.8}, {"charges": "0/-1", "above_valence_band_eV": 2.75, "below_conduction_band_eV": 1.99}, {"charges": "-1/-2", "above_valence_band_eV": 3.45, "below_conduction_band_eV": 1.29}, {"charges": "-2/-3", "above_valence_band_eV": 4.25, "below_conduction_band_eV": 0.49}], "formation_energy_with_fermi_level_at_valence_band_top_eV": {"+2": -0.57, "0": 1.31, "-1": 4.06, "-2": 7.51, "-3": 11.76}, "formation_energy_with_fermi_level_in_mid_gap_eV": 1.31, "growth_for_these_energies": {"favours_the_defect": "most", "chemical_potentials_from_elements_at_0_K_eV": {"V": -3.02, "Ta": -4.37}, "in_equilibrium_with": ["solid Ta₉VO₂₅ from the Materials Project"]}, "unpaired_electrons": {"+2": 0, "0": 0, "-1": 1, "-2": 2, "-3": 3}, "further_charges_may_be_stable": true}, "bader_charges": {"method": "Bader's partition of r²SCAN's density in our DFT code, on VASP's structures and spins, in units of e. They are usually much smaller than formal charges.", "by_the_cell's_charge": {"+2": {"guest": 2.34, "atom_that_it_replaces": 3.05, "nearest_neighbours": [{"element": "O", "count": 4, "mean_charge": -0.93, "in_the_perfect_crystal": -1.2}]}, "0": {"guest": 2.37, "atom_that_it_replaces": 3.05, "nearest_neighbours": [{"element": "O", "count": 4, "mean_charge": -1.06, "in_the_perfect_crystal": -1.2}]}, "−1": {"guest": 2.21, "atom_that_it_replaces": 3.05, "nearest_neighbours": [{"element": "O", "count": 4, "mean_charge": -1.12, "in_the_perfect_crystal": -1.2}]}, "−2": {"guest": 2.01, "atom_that_it_replaces": 3.05, "nearest_neighbours": [{"element": "O", "count": 6, "mean_charge": -1.2, "in_the_perfect_crystal": -1.23}]}, "−3": {"guest": 1.77, "atom_that_it_replaces": 3.05, "nearest_neighbours": [{"element": "O", "count": 6, "mean_charge": -1.21, "in_the_perfect_crystal": -1.23}]}}}, "second_code": {"method": "Our DFT code repeated the stable states in r²SCAN as single points on VASP's structures and spins, with its own PAW files and its own energies of the elements. It then searched each for a lower electronic state, with the spin free and the atoms held. The structures, the band edges, any change in a larger supercell and any hydrogen-like estimate are taken from the first calculation, so those aren't checked.", "levels_above_valence_band": {"(+2/0)": {"VASP_eV": 0.94, "dft_eV": 0.98, "difference_as_percent_of_the_gap": 0.9}, "(0/−1)": {"VASP_eV": 2.75, "dft_eV": 2.77, "difference_as_percent_of_the_gap": 0.3}, "(−1/−2)": {"VASP_eV": 3.45, "dft_eV": 3.49, "difference_as_percent_of_the_gap": 0.9}, "(−2/−3)": {"VASP_eV": 4.25, "dft_eV": 4.29, "difference_as_percent_of_the_gap": 0.7}}, "formation_energy_from_the_elements_in_mid_gap": {"VASP_eV": 2.73, "dft_eV": 2.66, "difference_as_percent": -2.7}, "search_by_charge": {"+2": "It found no state more than 0.05 eV lower.", "0": "It found no state more than 0.05 eV lower.", "−1": "It found no state more than 0.05 eV lower.", "−2": "It found no state more than 0.05 eV lower.", "−3": "It found no state more than 0.05 eV lower."}}, "g0w0": {"method": "Our DFT code ran G₀W₀ from r²SCAN, without spin–orbit coupling, on the host's own cell, with a k-mesh of 3×3×3, and on the defect's closed shells, with the supercell's 70 sites and one k-point. A closed shell's quasiparticle gives the level with the atoms held, and our own code corrects that for the cell's size, taking its charge as a point. VASP's energy of the relaxation that follows is added where an electron leaves, and subtracted where one arrives. A level that takes several electrons at once is the mean of its steps. These levels weren't converged in the cell's size or checked against measurements, and a d or f level can depend strongly on the functional from which G₀W₀ starts.", "host's_gap_eV": 4.9, "levels": {"(0/−1)": {"r²SCAN's_level_as_percent_of_HSE06's_gap": 58, "G₀W₀'s_level_above_its_valence_band_eV": 2.64, "as_percent_of_its_gap": 54, "steps": [{"from_charge": 0, "to_charge": -1, "G₀W₀'s_level_with_the_atoms_held_eV": 3.53, "r²SCAN's_relaxation_energy_eV": 0.94, "change_in_a_larger_supercell_eV": 0.05}]}}}}, "HSE06": {"method": {"name": "HSE06 supercell at one k-point, with the atoms relaxed from where r²SCAN left them after a search in PBEsol, and corrected for its size, with r²SCAN's changes of energy in a larger supercell of 168 atoms", "program": "Our DFT code, after the semilocal runs in VASP 6.6.1, with our own scripts for the search, the relaxations and the size correction", "known_error": "As it's run here, against 45 measured levels of 3d metals on a site (19 in Si or Ge), this method was 0.18 eV off on average, or 16% of the gap (101% at worst), where guessing mid-gap is 24% off. Any that it didn't find in the gap (7) count as at its edge. That missed our pass mark, since it often mistook the change from one guest to another. As it's run here, 30 levels of 3d metals were 0.18 eV from measured ones on average, or 21% of their mean depth. Any that it didn't find in the gap (5) count as at its edge. The tests of the method as it's run here weren't blind: the calculation, and our rules for which values count, were refined after results on those cases had been seen, though nothing was fitted to them."}, "values": {"host_band_gap_eV": 4.75, "stable_charges": [2, 0, -1, -2, -3], "transition_levels": [{"charges": "+2/0", "above_valence_band_eV": 1.13, "below_conduction_band_eV": 3.62}, {"charges": "0/-1", "above_valence_band_eV": 2.3, "below_conduction_band_eV": 2.45}, {"charges": "-1/-2", "above_valence_band_eV": 3.25, "below_conduction_band_eV": 1.5}, {"charges": "-2/-3", "above_valence_band_eV": 4.47, "below_conduction_band_eV": 0.28}], "capture_of_a_carrier": {"charge_before": 0, "captures": "electron", "zero_phonon_line_eV": 2.45, "relaxation_energy_eV": 1.26, "mean_phonon_energy_meV": 89, "huang_rhys_factor": 14.1, "classical_barrier_to_nonradiative_capture_eV": 0.28, "emission_peak_if_radiative_eV": 1.19, "emission_width_at_300_K_eV": 0.81}, "further_charges_may_be_stable": true}}, "DD-RSH-CAM": {"method": {"name": "DD-RSH-CAM supercell at one k-point, with the atoms relaxed from where r²SCAN left them after a search in PBEsol, and corrected for its size, with r²SCAN's changes of energy in a larger supercell of 168 atoms", "program": "Our DFT code, after the semilocal runs in VASP 6.6.1, with our own scripts for the search, the relaxations and the size correction", "known_error": "As it's run here, against 42 measured levels of 3d metals on a site (19 in Si or Ge), this method was 0.23 eV off on average, or 19% of the gap (89% at worst), where guessing mid-gap is 24% off. Any that it didn't find in the gap (7) count as at its edge. That missed our pass mark, since it often mistook the change from one guest to another. It gave no value for 3 more. As it's run here, 27 levels of 3d metals were 0.44 eV from measured ones on average, or 51% of their mean depth. We count that as a miss. Any that it didn't find in the gap (7) count as at its edge. It gave no value for 3 more, which may be the harder ones. The tests of the method as it's run here weren't blind: the calculation, and our rules for which values count, were refined after results on those cases had been seen, though nothing was fitted to them."}, "values": {"host_band_gap_eV": 5.64, "stable_charges": [2, 0, -1, -2, -3], "further_charges_may_be_stable": true, "transition_levels": [{"charges": "+2/0", "above_valence_band_eV": 1.82, "below_conduction_band_eV": 3.83}, {"charges": "0/-1", "above_valence_band_eV": 2.26, "below_conduction_band_eV": 3.39}, {"charges": "-1/-2", "above_valence_band_eV": 3.32, "below_conduction_band_eV": 2.33}, {"charges": "-2/-3", "above_valence_band_eV": 5.1, "below_conduction_band_eV": 0.55}], "capture_of_a_carrier": {"charge_before": -2, "captures": "hole", "zero_phonon_line_eV": 3.32, "relaxation_energy_eV": 1.38, "mean_phonon_energy_meV": 86, "huang_rhys_factor": 15.9, "classical_barrier_to_nonradiative_capture_eV": 0.68, "emission_peak_if_radiative_eV": 1.94, "emission_width_at_300_K_eV": 0.84}}}}, "formation_energy_from_the_elements_in_mid_gap": {"about": "The guest comes from its element at 0 K, and any atom that it replaces returns to its own, so no compound limits their chemical potentials. The Fermi level is in the middle of HSE06's gap, and each method has its own lowest charge there. The elements have r²SCAN's structures and magnetic orders in each method, but for weak moments and moves worth under 0.05 eV, and any change that r²SCAN found in a larger supercell is added in each. Unless it's noted otherwise, the r²SCAN and rev-vdW-DF2 values are VASP's, shifted by our DFT code's difference from it on single points in r²SCAN. The HSE06 value comes from the same code and supercells as its levels, with no dispersion forces. The rev-vdW-DF2 value comes from single points in VASP on r²SCAN's structures and spins, at each charge within 0.5 eV of the lowest in r²SCAN. HSE06's and rev-vdW-DF2's formation energies haven't been checked against measurements. The charge in mid-gap is 0 in r²SCAN, −1 in HSE06, 0 in rev-vdW-DF2. HSE06's value rests on elemental Ta and V, and a hybrid is poorly suited to a metal with partly filled d bands.", "r²SCAN": {"program": "VASP, shifted towards our DFT code", "charge": 0, "energy_eV": 2.66}, "HSE06": {"program": "our DFT code", "charge": -1, "energy_eV": 2.65, "by_charge_with_fermi_level_at_valence_band_top_eV": {"+2": 0.47, "0": 2.72, "−1": 5.02, "−2": 8.27, "−3": 12.75}}, "rev-vdW-DF2": {"program": "VASP, shifted towards our DFT code", "charge": 0, "energy_eV": 2.38}, "agreement": {"on_the_sign": "they agree", "spread_eV": 0.28, "spread_as_percent_of_the_mean_size": 11}}, "explaining_quantities": {"about": "These are for the first supercell, and the charges that came out stable, except those whose energy is only an estimate. Each functional relaxes from the last one's structure, and stops once it's predicted to gain under 8 meV more (16 in r²SCAN, after its first step), so distances may be a few hundredths of an Å off its own minimum, or still the last one's. One k-point can split bonds that should be equal, by as much as 6% for a soft centre in a narrow gap, and so a splitting of that size doesn't show a real distortion. A guest's move off its site may be false too. Orbitals are Kohn–Sham ones at the supercell's one k-point, which misses the band edges, and count from that functional's own valence-band top with no correction for the cell's charge, so they aren't transition levels. The nearest atoms needn't all be bonded.", "host_band_edges_on_r²SCAN's_structure_with_the_mean_potentials_aligned": {"r²SCAN": {"valence_band_top_eV": 0.0, "conduction_band_bottom_eV": 3.63}, "HSE06": {"valence_band_top_eV": -0.72, "conduction_band_bottom_eV": 4.02}}, "host_static_permittivity_in_r²SCAN_principal_values": [20.1, 29.1, 47.3], "r²SCAN": {"moments_and_shares": "within VASP's atomic spheres", "nearest_atoms_of_the_replaced_atom_Å": {"O": [1.84, 1.91, 1.99, 1.99, 2.13, 2.16]}, "by_charge": {"+2": {"nearest_atoms_Å": {"O": [1.67, 1.74, 1.79, 1.98, 2.09, 2.32]}, "guest_off_its_site_Å": 0.22, "largest_move_of_a_host_atom_Å": 0.72, "the_cell's_moment_μB": 0, "highest_filled_orbital": {"eV": -0.03, "percent_on_the_guest": 0}, "lowest_empty_orbital": {"eV": 2.79, "percent_on_the_guest": 71}}, "0": {"no_atom_moved_in_this_functional": true, "nearest_atoms_Å": {"O": [1.67, 1.78, 1.89, 1.91, 2.13, 2.2]}, "guest_off_its_site_Å": 0.05, "largest_move_of_a_host_atom_Å": 0.14, "the_cell's_moment_μB": 0, "highest_filled_orbital": {"eV": -0.09, "percent_on_the_guest": 0}, "lowest_empty_orbital": {"eV": 2.38, "percent_on_the_guest": 74}}, "-1": {"no_atom_moved_in_this_functional": true, "nearest_atoms_Å": {"O": [1.69, 1.9, 1.92, 2.04, 2.08, 2.17]}, "guest_off_its_site_Å": 0.08, "largest_move_of_a_host_atom_Å": 0.11, "the_cell's_moment_μB": 1, "moment_on_the_guest_μB": 0.97, "highest_filled_orbital": {"eV": 1.81, "percent_on_the_guest": 77}, "lowest_empty_orbital": {"eV": 2.98, "percent_on_the_guest": 71}}, "-2": {"nearest_atoms_Å": {"O": [1.85, 1.94, 1.95, 2.09, 2.11, 2.13]}, "guest_off_its_site_Å": 0.08, "largest_move_of_a_host_atom_Å": 0.13, "the_cell's_moment_μB": 2, "moment_on_the_guest_μB": 1.73, "highest_filled_orbital": {"eV": 2.42, "percent_on_the_guest": 78}, "lowest_empty_orbital": {"eV": 3.28, "percent_on_the_guest": 71}}, "-3": {"nearest_atoms_Å": {"O": [1.96, 1.98, 2.0, 2.11, 2.13, 2.14]}, "guest_off_its_site_Å": 0.13, "largest_move_of_a_host_atom_Å": 0.18, "the_cell's_moment_μB": 3, "moment_on_the_guest_μB": 2.25, "highest_filled_orbital": {"eV": 3.27, "percent_on_the_guest": 73}, "lowest_empty_orbital": {"eV": 3.74, "percent_on_the_guest": 1}}}}, "HSE06": {"moments_and_shares": "Hirshfeld's and Voronoi's, in our DFT code", "nearest_atoms_of_the_replaced_atom_Å": {"O": [1.83, 1.91, 1.98, 1.99, 2.12, 2.15]}, "by_charge": {"+2": {"nearest_atoms_Å": {"O": [1.72, 1.77, 1.95, 2.07, 2.4]}, "guest_off_its_site_Å": 0.25, "largest_move_of_a_host_atom_Å": 0.72, "the_cell's_moment_μB": 0, "highest_filled_orbital": {"eV": -0.04, "percent_on_the_guest": 0}, "lowest_empty_orbital": {"eV": 4.26, "percent_on_the_guest": 57}}, "0": {"nearest_atoms_Å": {"O": [1.62, 1.75, 1.87, 1.91, 2.14, 2.21]}, "guest_off_its_site_Å": 0.06, "largest_move_of_a_host_atom_Å": 0.16, "the_cell's_moment_μB": 0, "highest_filled_orbital": {"eV": -0.09, "percent_on_the_guest": 0}, "lowest_empty_orbital": {"eV": 3.75, "percent_on_the_guest": 63}}, "-1": {"nearest_atoms_Å": {"O": [1.65, 1.92, 1.92, 2.08, 2.09, 2.18]}, "guest_off_its_site_Å": 0.09, "largest_move_of_a_host_atom_Å": 0.13, "the_cell's_moment_μB": 1, "moment_on_the_guest_μB": 0.96, "highest_filled_orbital": {"eV": 0.94, "percent_on_the_guest": 60}, "lowest_empty_orbital": {"eV": 4.38, "percent_on_the_guest": 55}}, "-2": {"nearest_atoms_Å": {"O": [1.88, 1.96, 1.98, 2.11, 2.11, 2.11]}, "guest_off_its_site_Å": 0.1, "largest_move_of_a_host_atom_Å": 0.14, "the_cell's_moment_μB": 2, "moment_on_the_guest_μB": 1.77, "highest_filled_orbital": {"eV": 1.77, "percent_on_the_guest": 68}, "lowest_empty_orbital": {"eV": 4.75, "percent_on_the_guest": 37}}, "-3": {"nearest_atoms_Å": {"O": [1.99, 2.01, 2.03, 2.14, 2.15, 2.16]}, "guest_off_its_site_Å": 0.13, "largest_move_of_a_host_atom_Å": 0.18, "the_cell's_moment_μB": 3, "moment_on_the_guest_μB": 2.47, "highest_filled_orbital": {"eV": 3.45, "percent_on_the_guest": 74}, "lowest_empty_orbital": {"eV": 4.87, "percent_on_the_guest": 0}}}}, "DD-RSH-CAM": {"moments_and_shares": "Hirshfeld's and Voronoi's, in our DFT code", "nearest_atoms_of_the_replaced_atom_Å": {"O": [1.82, 1.9, 1.98, 1.99, 2.12, 2.14]}, "by_charge": {"+2": {"nearest_atoms_Å": {"O": [1.72, 1.77, 1.92, 2.05, 2.46]}, "guest_off_its_site_Å": 0.26, "largest_move_of_a_host_atom_Å": 0.71, "the_cell's_moment_μB": 0, "highest_filled_orbital": {"eV": -0.04, "percent_on_the_guest": 0}, "lowest_empty_orbital": {"eV": 5.31, "percent_on_the_guest": 53}}, "0": {"nearest_atoms_Å": {"O": [1.6, 1.74, 1.87, 1.89, 2.14, 2.2]}, "guest_off_its_site_Å": 0.05, "largest_move_of_a_host_atom_Å": 0.17, "the_cell's_moment_μB": 0, "highest_filled_orbital": {"eV": -0.09, "percent_on_the_guest": 0}, "lowest_empty_orbital": {"eV": 4.83, "percent_on_the_guest": 60}}, "-1": {"nearest_atoms_Å": {"O": [1.65, 1.91, 1.91, 2.08, 2.09, 2.17]}, "guest_off_its_site_Å": 0.1, "largest_move_of_a_host_atom_Å": 0.13, "the_cell's_moment_μB": 1, "moment_on_the_guest_μB": 1.0, "highest_filled_orbital": {"eV": 0.15, "percent_on_the_guest": 28}, "lowest_empty_orbital": {"eV": 5.45, "percent_on_the_guest": 46}}, "-2": {"nearest_atoms_Å": {"O": [1.89, 1.96, 1.98, 2.11, 2.11, 2.13]}, "guest_off_its_site_Å": 0.1, "largest_move_of_a_host_atom_Å": 0.15, "the_cell's_moment_μB": 2, "moment_on_the_guest_μB": 1.81, "highest_filled_orbital": {"eV": 0.87, "percent_on_the_guest": 53}, "lowest_empty_orbital": {"eV": 5.75, "percent_on_the_guest": 3}}, "-3": {"nearest_atoms_Å": {"O": [2.01, 2.03, 2.06, 2.16, 2.16, 2.19]}, "guest_off_its_site_Å": 0.12, "largest_move_of_a_host_atom_Å": 0.18, "the_cell's_moment_μB": 3, "moment_on_the_guest_μB": 2.6, "highest_filled_orbital": {"eV": 3.09, "percent_on_the_guest": 77}, "lowest_empty_orbital": {"eV": 5.76, "percent_on_the_guest": 0}}}}}, "structure": {"host": {"relaxed_in": "r²SCAN", "relaxed_by": "our DFT code", "cell": {"a": 12.823, "b": 4.867, "c": 5.535, "beta": 103.8}, "sites": [["Ta", "8f", 0.1403, 0.2463, 0.2657], ["O", "4e", 0, 0.1033, 0.25], ["O", "8f", 0.1103, 0.4453, 0.9752], ["O", "8f", 0.2049, 0.0705, 0.6276]], "starting_structure": "a calculated one from the Open Quantum Materials Database"}, "defect_in_r²SCAN": {"supercell_vectors_Å": [[6.411, -7.301, 0.028], [-7.755, -2.434, 5.341], [-5.068, -7.301, -5.397]], "the_16_nearest_atoms_from_the_guest_by_charge_Å": {"+2": [["O", 0.01, 0.98, -1.35], ["O", -1.67, -0.49, 0.13], ["O", 0.99, -1.38, -0.55], ["O", 0.06, 1.6, 1.17], ["O", 1.47, 1.18, 0.91], ["O", 0.38, -0.76, 2.16], ["O", -1.08, -1.59, -2.59], ["O", 2.86, -1.26, 1.51], ["O", -2.86, 1.63, -1.1], ["Ta", 0.7, -2.3, -2.57], ["Ta", 2.16, 0.06, 2.79], ["Ta", -3.53, 0.13, -0.02], ["O", 2.5, 1.69, -1.86], ["O", -0.64, -3.26, 1.29], ["O", 1.04, 3.44, -0.58], ["Ta", -0.64, -2.26, 2.85]], "0": [["O", 0.01, 0.91, -1.4], ["O", -1.66, -0.64, -0.04], ["O", 0.98, -1.48, -0.65], ["O", -0.59, 1.41, 1.15], ["O", 1.85, 0.87, 0.62], ["O", 0.36, -0.87, 1.99], ["Ta", 2.16, 0.01, 2.54], ["O", -1.12, -1.69, -2.74], ["O", -2.87, 1.49, -1.26], ["Ta", -3.51, -0.02, -0.14], ["O", 1.0, 3.3, -0.68], ["O", 2.88, -1.49, 1.47], ["O", 2.49, 1.56, -2.05], ["Ta", 0.66, -2.38, -2.63], ["O", -0.67, -3.4, 1.18], ["Ta", -0.66, -2.38, 2.71]], "-1": [["O", 0.01, 0.85, -1.46], ["O", -1.75, -0.74, -0.05], ["O", -0.7, 1.4, 1.12], ["O", 0.99, -1.63, -0.74], ["O", 1.81, 0.83, 0.6], ["O", 0.31, -0.92, 1.94], ["Ta", 2.12, -0.04, 2.51], ["O", 0.97, 3.25, -0.72], ["O", -1.16, -1.74, -2.78], ["O", -2.92, 1.42, -1.29], ["Ta", -3.5, -0.12, -0.17], ["O", 2.83, -1.55, 1.43], ["O", 2.47, 1.51, -2.09], ["Ta", -0.7, 2.37, 2.65], ["Ta", 0.61, -2.43, -2.63], ["Ta", 0.66, 2.41, -2.66]], "-2": [["O", 0.0, 0.91, -1.61], ["O", -0.71, 1.46, 1.07], ["O", -1.8, -0.72, -0.15], ["O", 1.02, -1.62, -0.83], ["O", 1.84, 0.87, 0.54], ["O", 0.32, -0.9, 1.91], ["Ta", 2.11, 0.0, 2.44], ["O", 2.82, -1.51, 1.36], ["Ta", -3.5, -0.09, -0.25], ["O", -1.17, -1.72, -2.85], ["O", 0.98, 3.3, -0.78], ["O", -2.94, 1.46, -1.36], ["Ta", 0.58, 2.33, -2.67], ["Ta", -0.73, 2.42, 2.59], ["Ta", -0.7, -2.41, 2.61], ["Ta", 0.6, -2.4, -2.66]], "-3": [["O", -0.05, 0.98, -1.69], ["O", -0.73, 1.52, 1.04], ["O", -1.86, -0.71, -0.2], ["O", 1.04, -1.6, -0.9], ["O", 1.84, 0.94, 0.49], ["O", 0.3, -0.87, 1.93], ["Ta", 2.07, 0.05, 2.37], ["O", 2.8, -1.45, 1.3], ["Ta", -3.52, -0.04, -0.31], ["O", -1.18, -1.66, -2.9], ["Ta", -0.73, -2.38, 2.57], ["O", 0.96, 3.35, -0.83], ["O", -0.75, -3.36, 1.02], ["O", -2.96, 1.52, -1.41], ["Ta", 0.54, 2.36, -2.7], ["Ta", -0.77, 2.48, 2.55]]}}}, "notes": {"on all the methods": ["Charges from +2 to −4 were calculated, in a supercell of 70 atoms whose images lie 9.7 Å apart. There, at one mean-value k-point, away from Γ, VASP relaxed 101 defect structures with PBEsol, and then, with r²SCAN, the best at each charge that the defect held. A relaxation stops, often at its first step in the second functional, once it is predicted to gain under 4 meV more in the first or 8 meV in the second (16 after its first step), and that gain is counted. One that runs out of steps may have up to 50 meV left. The size correction (after Kumagai and Oba) uses a static permittivity of 20 to 47 by axis. Of the structures in PBEsol, 28 began from random distortions, at charges of +2, 0, −1, −2 and −3, and six of these came to no usable end. Where PBEsol left other forms near the best there, the lowest few were relaxed in r²SCAN too. That stage found no clearly lower state that is counted.", "An electron that might trap itself beside it wasn't sought.", "This V has no valence electron left to give once the defect's charge is 0, so at +2 the further holes are on the host's atoms.", "Only the nearest neighbours are listed, so longer bonds may be left out.", "Every value leaves out spin–orbit coupling, which in r²SCAN narrows the host's gap by 0.03 eV (1%).", "The host was relaxed with its symmetry kept. On a coarser k-mesh that both codes took, VASP's gap with the supercell's PAW files differs from our DFT code's in HSE06 by −0.093 eV (−2.0%), and in DD-RSH-CAM by −0.162 eV (−2.9%). The conduction-band bottom is set by our DFT code's gap, so depths below it from VASP's cells would change by as much against VASP's own.", "DD-RSH-CAM's share of exact exchange comes from the electronic permittivity in r²SCAN, and wasn't made self-consistent. Fitted to the screening in the random-phase approximation on r²SCAN's bands, its inverse range is 1.43 Å⁻¹.", "The search can still miss a lower structure. In 91 settled defects of a random sample, twelve further random starting structures at each charge that they held lowered the least energy at some Fermi level by over 0.1 eV in 11, in r²SCAN's first supercell. The median of those falls was 0.4 eV (17% of the gap), and the largest 1.9 eV. Counting unstable charges too, 27 of 424 states fell by over 0.1 eV. This record's values include no such further random structures.", "To scale any error here, 0.1 eV is 2.1% of this crystal's gap in HSE06. The tests and other runs of ours that the methods' notes cite mostly used earlier builds of the programs."], "on r²SCAN": ["Aligned by the mean electrostatic potential, HSE06's valence-band top lies 0.72 eV below r²SCAN's, and its conduction-band bottom 0.39 eV above r²SCAN's, whose gap is 3.63 eV with the supercell's settings. Unless it is said below, a deep level stays put while those edges move, so its depth changes by that edge's shift.", "With r²SCAN, VASP also relaxed the states that are stable or nearly so in a larger supercell, of 168 atoms whose images lie 12.8 Å apart, and corrected them likewise. That changed their energies by +0.17 eV at +2, −0.07 eV at +1, +0.02 eV at +1 with the hole trapped, 0.00 eV at 0, +0.05 eV at −1, +0.11 eV at −2 and +0.19 eV at −3. The results include those changes, while the structures and the relaxation that follows a capture are the first cell's. Any other charge takes the change of the nearest one that was repeated without a trapped carrier. Counting from the valence-band top, the first cell alone gave (+2/0) at 1.02 eV; (0/−1) at 2.70 eV; (−1/−2) at 3.39 eV; (−2/−3) at 4.18 eV.", "The level (+2/0) takes more than one electron at once (negative U), and there the charge +1 lies 0.27 eV higher with its hole self-trapped (and its self-interaction taken out).", "At a charge of 0, it has 6 O at 1.67 to 2.20 Å, where Ta had 6 O at 1.84 to 2.15 Å. At a charge of −1, with one unpaired electron and 83% of the atoms' spin on one V, it has 6 O at 1.69 to 2.17 Å, where Ta had 6 O at 1.84 to 2.15 Å. At a charge of +2, it has 6 O at 1.67 to 2.32 Å, where Ta had 6 O at 1.84 to 2.15 Å, and one O atom has moved 0.7 Å off its site, and two O have formed a bond of 1.49 Å. At a charge of −2, with two unpaired electrons and 86% of the atoms' spin on one V, it has 6 O at 1.85 to 2.13 Å, where Ta had 6 O at 1.84 to 2.15 Å. At a charge of −3, with three unpaired electrons and 76% of the atoms' spin on one V, it has 6 O at 1.96 to 2.14 Å, where Ta had 6 O at 1.84 to 2.15 Å.", "Of that relaxation, 0.31 eV is the correction for the cell's size, mostly for the ions' polarisation beyond it. The motion and its forces are only those within the cell. By the forces that set off that motion, the phonons' mean energy is 82 meV, and so the Huang–Rhys factor is 9.2. That makes the band 0.59 eV wide at half its height in the cold, and 0.61 eV at 300 K. The two states' parabolas cross 1.3 eV up, which is the classical barrier to capture without light. Any error in HSE06's gap passes into these energies. Stiff modes rule the phonons' mean energy, so the Huang–Rhys factor is a lower bound. This isn't the light of a transition within V's own d or f shells, which wasn't calculated. The hole is taken from its band's edge, though by this method it first traps itself in this crystal, by 0.50 eV, which would lower the zero-phonon line by as much. In our tests of an earlier version of this method in GaN, emission peaks were 0.15 to 0.9 eV too low, or 4 to 26% of its gap.", "Where V has a partly filled d or f shell, its levels are less sure, since r²SCAN misplaces such a shell.", "With the Fermi level at the valence-band top, the formation energy is 0.64 eV at a charge of +1. By these runs that charge is never stable.", "No formation energy is given at a charge of −4, where the spin that lay lowest in PBEsol had some of its charge in a band, so that the one that was kept may be an excited state.", "O₂ is taken as no richer than at 1000 K and 1 bar, and all else is at 0 K. With the Fermi level less than 0.28 eV above the valence-band top, or less than 0.99 eV below the conduction-band bottom, its energy is below zero, so it would form until it had pushed the Fermi level back.", "By this method, but for the move of the valence-band top to HSE06's, the last hole at a charge of +2 is bound hardly more deeply, if at all, than one that traps itself in the perfect crystal, which gains 0.50 eV with its self-interaction avoided. So it may belong or pass to the host, and that charge may not be stable. In such a compound of Ta, HSE06's gap may be too wide as well as too narrow, and the levels' depths err with it. The edges' error also passes into the formation energies of charged states, and of those with a shallow or localised carrier.", "The search didn't go past a charge of +2, at which two O are bonded to each other. Such a state can often take a further hole, so a higher charge may be stable.", "At a charge of +2, some of the holes are in a bond between the host's own O atoms. In r²SCAN the lowest such bond that we found in the perfect crystal, calculated likewise, has its own level (+2/0) 0.56 eV above the valence-band top. To move two of the defect's holes into one far away would cost 0.74 eV at +2.", "The chemical potentials rest on energies at 0 K in r²SCAN, by our DFT code, of the elements, the host and any competing phases, each relaxed within its symmetry and searched for lower magnetic states in small cells. Those phases were picked from lists of known and predicted crystals by earlier calculations and learned potentials' estimates, so one may have been missed. Unmeasured cells that seem to be only the host with a little of the guest weren't counted.", "The formation energy depends only on the difference between the two chemical potentials, and other pairs may give the same."], "on HSE06": ["Our DFT code then relaxed the perfect cell and nine of the defect's structures in HSE06, on the same lattice. The perfect cell's atoms moved by up to 0.04 Å, which gained 0.10 eV, and the defect's structures were given the same moves beforehand. The valence-band top and the gap of 4.75 eV are HSE06's by our DFT code for the crystal's own cell, whose atoms were relaxed likewise, but on a k-mesh and with its symmetry kept. That widened the gap by 0.01 eV.", "At each structure's end our DFT code searched for a lower electronic state, with the net spin free. The atoms were held in that search, so it can miss a state that is lower only once they have moved. At a charge of −4 it found a state 1.24 eV lower, with a net moment of 2.0 μB, which isn't counted, since a carrier is in a band or a wide orbital there, which gains too much by exchange with itself in so small a cell.", "With r²SCAN, VASP also relaxed the states that are stable or nearly so in a larger supercell, of 168 atoms whose images lie 12.8 Å apart, and corrected them likewise. That changed their energies by +0.17 eV at +2, +0.02 eV at +1, 0.00 eV at 0, +0.05 eV at −1, +0.11 eV at −2 and +0.19 eV at −3. HSE06 wasn't run in that cell, and its energies at those charges are given the same changes. Any other charge takes the change of the nearest one that was repeated without a trapped carrier. Where its own hole is spread and not trapped, that state takes the change of the one without it.", "As the Fermi level rises through the gap, the defect's charge goes from +2 to 0, then −1, then −2, then −3. (+2/0) lies 1.13 eV above the valence-band top and 3.62 eV below the conduction-band bottom. It takes more than one electron at once (negative U), and there the charge +1 lies 0.32 eV higher. (0/−1) lies 2.30 eV above the valence-band top and 2.45 eV below the conduction-band bottom. (−1/−2) lies 3.25 eV above the valence-band top and 1.50 eV below the conduction-band bottom. (−2/−3) lies 4.47 eV above the valence-band top and 0.28 eV below the conduction-band bottom.", "At a charge of 0, it has 6 O at 1.62 to 2.21 Å, where Ta had 6 O at 1.83 to 2.15 Å. At a charge of −1, with one unpaired electron and 83% of the atoms' spin on one V, it has 6 O at 1.65 to 2.18 Å, where Ta had 6 O at 1.83 to 2.15 Å. At a charge of −2, with two unpaired electrons and 89% of the atoms' spin on one V, it has 6 O at 1.88 to 2.11 Å, where Ta had 6 O at 1.83 to 2.15 Å.", "The defect's own relaxation in HSE06 gained 0.09 eV at +2, 0.06 eV at +1, 0.05 eV at 0, 0.03 eV at −1, 0.05 eV at −2, 0.09 eV at −3 and 0.31 eV at −4.", "At a charge of 0 the defect can capture an electron from the conduction-band bottom, which frees 2.45 eV. The atoms then move, by 2.1 amu^½ Å in mass-weighted distance, and give 1.26 eV to phonons, so the emission peaks at 1.19 eV. Of that relaxation, 0.36 eV is the correction for the cell's size, mostly for the ions' polarisation beyond it. The motion and its forces are only those within the cell. By the forces that set off that motion, the phonons' mean energy is 89 meV, and so the Huang–Rhys factor is 14. That makes the band 0.79 eV wide at half its height in the cold, and 0.81 eV at 300 K. The two states' parabolas cross 0.28 eV up, which is the classical barrier to capture without light. Any error in HSE06's gap passes into these energies. Stiff modes rule the phonons' mean energy, so the Huang–Rhys factor is a lower bound. This isn't the light of a transition within V's own d or f shells, which wasn't calculated. This hybrid's light, as it's calculated here, wasn't checked against measurement.", "Where V has a partly filled d or f shell, its levels are less sure, since its starting structures and spins come from semilocal functionals, and a hybrid too can misplace such a shell. That near the conduction-band bottom, and at so high a charge, (−2/−3) may not lie in the gap at all, given the error of the correction for the cell's size.", "These further numbers aren't settled. Another state at a charge of −4 isn't counted, since some of the charge is in a band. If it is counted, then by HSE06's own states, at +2, +1, 0, −1, −2, −3 and −4, (−3/−4) lies 0.02 eV below the conduction-band bottom. The energy of so spread an electron depends on the cell. At its one k-point, the perfect crystal's lowest empty level lies 0.13 eV above the conduction-band bottom, and the electron gains up to 0.16 eV by exchange with itself.", "In the study in r²SCAN, but for the move of the valence-band top to HSE06's, the last hole at a charge of +2 is bound hardly more deeply, if at all, than one that traps itself in the perfect crystal, which gains 0.50 eV with its self-interaction avoided. So it may belong or pass to the host, and that charge may not be stable. In such a compound of Ta, HSE06's gap may be too wide as well as too narrow, and the levels' depths err with it.", "The search didn't go past a charge of +2, at which two O are bonded to each other. Such a state can often take a further hole, so a higher charge may be stable.", "At a charge of +2, some of the holes are in a bond between the host's own O atoms. In HSE06 the lowest such bond that we found in the perfect crystal, calculated likewise, has its own level (+2/0) 0.67 eV above the valence-band top. To move two of the defect's holes into one far away would cost 0.91 eV at +2."], "on DD-RSH-CAM": ["Our DFT code then relaxed the perfect cell and nine of the defect's structures in DD-RSH-CAM, on the same lattice. The perfect cell's atoms moved by up to 0.07 Å, which gained 0.39 eV, and the defect's structures were given the same moves beforehand. The valence-band top and the gap of 5.64 eV are DD-RSH-CAM's by our DFT code for the crystal's own cell, whose atoms were relaxed likewise, but on a k-mesh and with its symmetry kept. That widened the gap by 0.02 eV. DD-RSH-CAM's share of exact exchange falls from 100% at short range to 19% at long range, which is the inverse of the crystal's electronic permittivity, and is half way between at 0.3 Å. Where a band edge is made of d levels whose shell isn't full, DD-RSH-CAM's gap can be far too wide: by 1 to 3 eV in the monoxides from MnO to NiO (Liu et al., 2020, J. Phys.: Condens. Matter 32, 015502). In our tests it is 0.7 eV too wide in TiO₂, whose shell is empty, and in LiCoO₂, whose cobalt has no moment, it is 6.5 eV where HSE06 gives 4.2.", "At each structure's end our DFT code searched for a lower electronic state, with the net spin free. The atoms were held in that search, so it can miss a state that is lower only once they have moved. For the states that count it found none more than 0.03 eV lower.", "With r²SCAN, VASP also relaxed the states that are stable or nearly so in a larger supercell, of 168 atoms whose images lie 12.8 Å apart, and corrected them likewise. That changed their energies by +0.17 eV at +2, +0.02 eV at +1, 0.00 eV at 0, +0.05 eV at −1, +0.11 eV at −2 and +0.19 eV at −3. DD-RSH-CAM wasn't run in that cell, and its energies at those charges are given the same changes. Any other charge takes the change of the nearest one that was repeated without a trapped carrier. Where its own hole is spread and not trapped, that state takes the change of the one without it.", "As the Fermi level rises through the gap, the defect's charge goes from +2 to 0, then −1, then −2, then −3. (+2/0) lies 1.82 eV above the valence-band top and 3.83 eV below the conduction-band bottom. It takes more than one electron at once, but there the charge +1 lies 0.09 eV higher, so near that a negative U isn't shown. (0/−1) lies 2.26 eV above the valence-band top and 3.39 eV below the conduction-band bottom. (−1/−2) lies 3.32 eV above the valence-band top and 2.33 eV below the conduction-band bottom. (−2/−3) lies 5.10 eV above the valence-band top and 0.55 eV below the conduction-band bottom.", "At a charge of 0, it has 6 O at 1.60 to 2.20 Å, where Ta had 6 O at 1.82 to 2.14 Å. At a charge of −1, with one unpaired electron and 84% of the atoms' spin on one V, it has 6 O at 1.65 to 2.17 Å, where Ta had 6 O at 1.82 to 2.14 Å. At a charge of −2, with two unpaired electrons and 91% of the atoms' spin on one V, it has 6 O at 1.89 to 2.13 Å, where Ta had 6 O at 1.82 to 2.14 Å. At a charge of −3, with three unpaired electrons and 87% of the atoms' spin on one V, it has 6 O at 2.01 to 2.19 Å, where Ta had 6 O at 1.82 to 2.14 Å.", "In DD-RSH-CAM some of the charge is in a band at a charge of −4, so that state is left out.", "The defect's own relaxation in DD-RSH-CAM gained 0.17 eV at +2, 0.11 eV at +1, 0.08 eV at 0, 0.04 eV at −1, 0.10 eV at −2 and 0.22 eV at −3.", "At a charge of −2 the defect can capture a hole from the valence-band top, which frees 3.32 eV. The atoms then move, by 2.6 amu^½ Å in mass-weighted distance, and give 1.38 eV to phonons, so the emission peaks at 1.94 eV. Of that relaxation, 0.30 eV is the correction for the cell's size, mostly for the ions' polarisation beyond it. The motion and its forces are only those within the cell. By the forces that set off that motion, the phonons' mean energy is 86 meV, and so the Huang–Rhys factor is 16. That makes the band 0.81 eV wide at half its height in the cold, and 0.84 eV at 300 K. The two states' parabolas cross 0.68 eV up, which is the classical barrier to capture without light. Any error in DD-RSH-CAM's gap passes into these energies. Stiff modes rule the phonons' mean energy, so the Huang–Rhys factor is a lower bound. This isn't the light of a transition within V's own d or f shells, which wasn't calculated. This hybrid's light, as it's calculated here, wasn't checked against measurement.", "Where V has a partly filled d or f shell, its levels are less sure, since its starting structures and spins come from semilocal functionals, and a hybrid too can misplace such a shell.", "These further numbers aren't settled. A state at a charge of −4 isn't counted, since some of the charge is in a band. If it is counted, then by DD-RSH-CAM's own states, at +2, +1, 0, −1, −2, −3 and −4, (−3/−4) lies 0.28 eV below the conduction-band bottom. The energy of so spread an electron depends on the cell. At its one k-point, the perfect crystal's lowest empty level lies 0.14 eV above the conduction-band bottom, and the electron gains up to 0.37 eV by exchange with itself.", "In the study in r²SCAN, but for the move of the valence-band top to HSE06's, the last hole at a charge of +2 is bound hardly more deeply, if at all, than one that traps itself in the perfect crystal, which gains 0.50 eV with its self-interaction avoided. So it may belong or pass to the host, and that charge may not be stable.", "At a charge of +2, some of the holes are in a bond between the host's own O atoms. In DD-RSH-CAM the lowest such bond that we found in the perfect crystal, calculated likewise, has its own level (+2/0) 1.27 eV above the valence-band top. To move two of the defect's holes into one far away would cost 1.08 eV at +2."]}, "run_times": ["HSE06 single point, with a search for lower states, in our DFT code, 2 runs (70 atoms): 444 to 713 s each on 8 vCPUs (AMD EPYC).", "HSE06 relaxation, with a search for lower states, in our DFT code (70 atoms): 16 s on one H200.", "HSE06 band edges of the host in our DFT code (14 atoms): 24 s on 16 vCPUs (AMD EPYC).", "HSE06 relaxation of the host's own cell in our DFT code (14 atoms): 191 s on 8 vCPUs (Intel Xeon).", "HSE06 band edges of the host in our DFT code (14 atoms): 157 s on 8 vCPUs (Intel Xeon).", "HSE06 relaxation, with a search for lower states, in our DFT code, 9 runs (70 atoms): 1,252 to 4,089 s each on 8 vCPUs (Intel Xeon).", "DD-RSH-CAM single point, with a search for lower states, in our DFT code, 2 runs (70 atoms): 620 to 2,607 s each on 8 vCPUs (AMD EPYC, Intel Xeon).", "DD-RSH-CAM relaxation, with a search for lower states, in our DFT code, 10 runs (70 atoms): 625 to 5,571 s each on 8 vCPUs (AMD EPYC, Intel Xeon).", "DD-RSH-CAM band edges of the host in our DFT code (14 atoms): 86 s on 16 vCPUs (AMD EPYC).", "DD-RSH-CAM relaxation of the host's own cell in our DFT code (14 atoms): 487 s on 8 vCPUs (Intel Xeon).", "DD-RSH-CAM band edges of the host in our DFT code (14 atoms): 159 s on 8 vCPUs (AMD EPYC).", "HSE06 single point of a reference in our DFT code, 2 runs (1 atoms): 21 to 27 s each on 8 vCPUs (AMD EPYC).", "r²SCAN single point, with a search for lower states, in our DFT code, 6 runs (70 atoms): 41 to 386 s each on 8 vCPUs (AMD EPYC, Intel Xeon).", "r²SCAN single point of a reference in our DFT code, 2 runs (1 atoms): 3 to 4 s each on 8 vCPUs (AMD EPYC).", "G₀W₀ of the host in our DFT code (14 atoms): 18 s on 16 vCPUs (AMD EPYC).", "G₀W₀ of a doped supercell in our DFT code (70 atoms): 140 s on 16 vCPUs (Intel Xeon)."]}